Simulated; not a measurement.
{"formula": "La6Sn2GeTe3", "space_group": "C2/m", "property": "relaxed structure and formation energy", "method": {"name": "r²SCAN+rVV10", "program": "dft"}, "notes": ["A learned potential took the relaxation's first steps, and DFT finished it. No distortion of lower symmetry was looked for, except any that an order of spins or orbitals brings, so the crystal may be unstable against one.", "The values with spin–orbit coupling rest on a further run, with no atom moved. All the others leave it out.", "The hull is built from a list of measured and predicted phases of these elements, in the same method. Most of those were relaxed by a learned potential and then loosely by DFT, which in a few left the potential's cell as it was.", "The states at the Fermi level are averaged over about 0.1 eV.", "A label such as La1 counts that element's sites, in the structure's order.", "Our list of phases has no other structure of this formula, so none was compared."], "structure": {"cell": {"a": 20.04, "b": 4.57, "c": 9.221, "beta": 103.6}, "sites": [["La", "4i", 0.1592, 0, 0.0858], ["La", "4i", 0.1686, 0, 0.5774], ["La", "4i", 0.4982, 0, 0.7685], ["Sn", "4i", 0.3338, 0, 0.6677], ["Ge", "2a", 0, 0, 0], ["Te", "2c", 0, 0, 0.5], ["Te", "4i", 0.332, 0, 0.1657]], "relaxed_in": "r²SCAN+rVV10", "before_relaxation": {"source": "a calculated one from the Alexandria database", "space_group": "C2/m", "cell": {"a": 20.072, "b": 4.577, "c": 9.244, "beta": 103.53}, "sites": [["La", "4i", 0.1593, 0, 0.0843], ["La", "4i", 0.168, 0, 0.5787], ["La", "4i", 0.4987, 0, 0.7683], ["Sn", "4i", 0.3337, 0, 0.6675], ["Ge", "2a", 0, 0, 0], ["Te", "2c", 0, 0, 0.5], ["Te", "4i", 0.3319, 0, 0.1657]]}}, "values": {"formation_energy_eV_per_atom": -1.438, "energy_above_hull_meV_per_atom": 28, "cohesive_energy_eV_per_atom": 5.09, "band_gap_eV": 0.0, "states_at_fermi_level_per_eV_per_atom": 0.15, "unenhanced_sommerfeld_coefficient_mJ_per_K2_per_mol_of_atoms": 0.35, "density_g_per_cm3": 6.18, "volume_Å3_per_atom": 34.2, "magnetic_order": "none", "formation_energy_with_spin_orbit_eV_per_atom": -1.44, "band_gap_with_spin_orbit_eV": 0.0, "states_at_fermi_level_with_spin_orbit_per_eV_per_atom": 0.15, "dimensions_of_bonding": 3, "is_polar": false, "nearest_neighbours_Å": {"La–Ge": 3.1, "La–Sn": 3.2, "La–Te": 3.28}, "neighbours": {"La1": "1 Ge at 3.10 Å, 2 Sn at 3.20 Å and 3 Te (2 at 3.29 and 1 at 3.37 Å)", "La2": "3 Sn (2 at 3.21 and 1 at 3.22 Å) and 3 Te (1 at 3.28 and 2 at 3.29 Å)", "La3": "2 Ge at 3.12 Å, 1 Sn at 3.21 Å and 3 Te (1 at 3.31 and 2 at 3.38 Å)", "Sn": "6 La (2 at 3.20, 3 at 3.21 and 1 at 3.22 Å) [octahedron, angles 86 to 93°]", "Ge": "6 La (2 at 3.10 and 4 at 3.12 Å) [octahedron, angles 86 to 94°]", "Te1": "6 La (2 at 3.28 and 4 at 3.38 Å) [TeLa₆ octahedron, angles 85 to 95°]", "Te2": "6 La (4 at 3.29, 1 at 3.31 and 1 at 3.37 Å) [TeLa₆ octahedron, angles 85 to 94°]"}, "lowest_mixture_of_other_formulas": [{"formula": "La3GeTe2", "space_group": "Fddd", "share_of_atoms": 0.5, "formation_energy_eV_per_atom": -1.658, "structure_is_from": "Alexandria"}, {"formula": "LaSn", "space_group": "Cmcm", "share_of_atoms": 0.25, "formation_energy_eV_per_atom": -0.943, "structure_is_from": "the Materials Project"}, {"formula": "La3SnTe2", "space_group": "C2/c", "share_of_atoms": 0.25, "formation_energy_eV_per_atom": -1.605, "structure_is_from": "Alexandria"}], "energy_above_that_mixture_meV_per_atom": 28}, "notes_on_the_results": {"notes": ["Through its 3 Te, each La shares edges with 3 La, and corners with 9 La (La–Te–La 85 to 180°). That count leaves out Sn and Ge.", "The formation energy is relative to double hcp La, grey Sn, diamond Ge and trigonal Te.", "No lower state came from starting with parallel spins.", "It has no gap, as the valence and conduction bands overlap, by at least 0.26 eV.", "With spin–orbit coupling it has no gap, as the valence and conduction bands overlap by at least 0.21 eV. Without it there is none, as they overlap by at least 0.26 eV. The two overlaps come from different k-points, so a change in them needn't all be the coupling's."], "on_the_method": {"known_error": "On compounds with a large volume per atom in our tests, it missed measured formation enthalpies by 0.06 eV per atom and volumes by 1.7% on average. Its competing phases and elements may have used any of our builds. Put on one zero, their energies agreed within 0.13 meV per atom in nine of ten, but about one magnetic run in fifty ended in another state."}}, "run_times": {"relaxation_and_ground_state": ["The learned potential PET-MAD, first guess at the structure, which DFT may not use (12 atoms): 13 s on 4 vCPUs (Intel Xeon).", "r²SCAN+rVV10 single point (12 atoms, 24 k-points, spin-polarised): 22 s on 4 vCPUs (AMD EPYC).", "r²SCAN+rVV10 single point, 4 runs (12 atoms): from 8 s (96 k-points, light settings) to 21 s (240 k-points) on 16 vCPUs (AMD EPYC), summing to 63 s.", "r²SCAN+rVV10 relaxation (12 atoms, 96 k-points, 5 steps): 19 s on 16 vCPUs (AMD EPYC).", "r²SCAN+rVV10 single point with band energies, 3 runs (12 atoms, 135 k-points): from 16 s (bands at 26 k-points) to 27 s (bands at 178 k-points) on 16 vCPUs (AMD EPYC), summing to 60 s.", "r²SCAN+rVV10 single point with density of states (12 atoms, 80 k-points, 640-point k-mesh for the density of states): 28 s on 16 vCPUs (AMD EPYC).", "r²SCAN+rVV10+SOC single point with density of states (12 atoms, 80 k-points, 640-point k-mesh for the density of states): 1.8 min on 16 vCPUs (AMD EPYC).", "r²SCAN+rVV10+SOC single point with band energies (12 atoms, 80 k-points, bands at 13 k-points): 52 s on 16 vCPUs (AMD EPYC).", "Together these used 90 vCPU-minutes."]}}